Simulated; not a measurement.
{"formula": "CoSnF4", "space_group": "C2", "property": "orbital make-up of the electronic states", "method": {"name": "r²SCAN+U (U = 2.3 eV on Co), with Löwdin's projections of the states", "program": "our DFT code", "known_error": "In our tests on eleven compounds of Cr to Ni, VASP's U, which acts on other orbitals than our DFT code's, gave the d states 1 to 9 points more of the valence edge, in one made the lowest empty state another band's, and moved the d states' centre up by up to 0.4 eV and the anion's p down by up to 0.6 in the five where those were compared, while another choice of orbitals often changes a share by 10 to 60% of itself."}, "notes": ["Our DFT code projects the states on free atoms' orbitals, made orthogonal by Löwdin's method, and our own script averages over energy, so counts and shares are approximate.", "A shell's centre is the mean energy of the middle 80% of its filled states, over all its element's atoms, and its marks are the means around their 10% and 90% points. Its count includes its share of the bonds, so a formally empty shell has one too.", "What a shell has below the lowest energy that is counted, as in the 2s bands of N, O and F, is left out, so its count can be short.", "Energies are from the valence-band top, and states are counted down to −12 eV, or −17 for Sn 5s. A shell may have gaps between its marks, so its centre is a mean and needn't be a level. Weight in a distant band can pull a mark far out, and the centre too.", "The U lowers the filled states of the shell that it acts on and raises the empty ones, so these figures depend on its size.", "The shares of the highest filled and the lowest empty state are means over any states that are degenerate with them. Those within 0.3 eV can differ, since a flatter band nearby can outweigh that state.", "The rest of the states lies in shells that aren't named, such as most elements' outer s, or in no orbital, as between the atoms. Most metals' empty p shells aren't projected on, so their neighbours' counts and shares take in part of that weight.", "These states are calculated without spin–orbit coupling, which would split Sn 5p.", "The remaining notes are on the crystal's structure and ground state.", "In our tests on five chlorides and bromides, the gap in r²SCAN with a U was up to 1.5 eV too narrow. We have tested no fluoride, whose gap may be several eV too narrow.", "r²SCAN+U can choose the wrong magnetic order, or give one to a crystal that really has none."], "caution": "The crystal's structure or ground state is in some doubt; see the notes after the results.", "structure": {"cell": {"a": 13.467, "b": 5.591, "c": 4.905, "beta": 108.38}, "sites": [["Co", "2a", 0, 0, 0], ["Co", "2b", 0, 0.4687, 0.5], ["Sn", "4c", 0.2103, 0.6268, 0.2298], ["F", "4c", 0.0582, 0.7259, 0.2908], ["F", "4c", 0.0651, 0.2404, 0.2975], ["F", "4c", 0.1402, 0.4608, 0.8345], ["F", "4c", 0.1533, 0.9355, 0.9776]], "relaxed_in": "r²SCAN+U (U = 2.3 eV on Co)", "starting_structure": "a calculated one from the Alexandria database"}, "values": {"filled_shells": {"Co 3d": {"electrons_per_atom": 7.1, "centre_eV": -2.35, "lower_mark_eV": -5.6, "upper_mark_eV": -0.3}, "Sn 5s": {"electrons_per_atom": 1.7, "centre_eV": -3.64, "lower_mark_eV": -7.5, "upper_mark_eV": -0.5}, "Sn 5p": {"electrons_per_atom": 0.9, "centre_eV": -3.78, "lower_mark_eV": -6.0, "upper_mark_eV": -0.8}, "F 2p": {"electrons_per_atom": 5.7, "centre_eV": -4.31, "lower_mark_eV": -6.3, "upper_mark_eV": -2.3}}, "shares_within_0.3_eV_of_the_valence_band_top_percent": {"Co 3d": 71, "F 2p": 18, "Sn 5s": 8, "Sn 5p": 2, "the rest": 1}, "shares_within_0.3_eV_of_the_conduction_band_bottom_percent": {"Co 3d": 62, "Sn 5p": 28, "F 2p": 5, "Sn 5s": 1, "the rest": 4}, "shares_of_the_highest_filled_state_percent": {"Co 3d": 38, "Sn 5s": 30, "F 2p": 23, "Sn 5p": 8, "the rest": 1}, "shares_of_the_lowest_empty_state_percent": {"Sn 5p": 59, "Co 3d": 23, "F 2p": 8, "Sn 5s": 1, "the rest": 9}}, "ground_state": {"method": "r²SCAN+U", "program": "our DFT code", "energy_above_hull_meV_per_atom": 48, "magnetic_order": "ferrimagnetic"}, "notes_on_the_results": {"notes": ["The remaining notes are on the crystal's structure and ground state.", "Its opposed Co moments are equal, as in an antiferromagnet, and it counts as ferrimagnetic only because no symmetry relates their sites.", "The electrons with a U may settle in several states, and this is the lowest that a search found in this cell."]}, "run_times": {"this_property": ["Our DFT code, r²SCAN+U single point with density of states (12 atoms, 150 k-points, 1,452-point k-mesh for the density of states, spin-polarised): 97 s on 16 vCPUs (AMD EPYC)."]}}